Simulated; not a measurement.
{"formula": "Sr3As4S9", "space_group": "Pna2_1", "property": "spin–orbit splittings at the band edges", "method": {"name": "r²SCAN with spin–orbit coupling", "program": "dft", "known_error": "In our tests on 11 semiconductors with no atom heavier than tellurium, r²SCAN's split-off energies were typically 5% under the measured ones (in Carrier and Wei, arXiv:cond-mat/0403409), while its gaps are usually too narrow, and its spin splittings have had only one test against measurement (Sakano et al., arXiv:1205.3005)."}, "notes": ["The bands, and so the gap, were made self-consistent with spin–orbit coupling, with no atom moved.", "Coordinates of k are in the reciprocal axes of the conventional cell.", "The remaining notes are on the crystal's structure and ground state.", "The gap in r²SCAN is typically 20 to 30% too narrow, by our tests."], "values": {"r²SCAN_gap_without_the_coupling_eV": 1.68, "r²SCAN_gap_with_the_coupling_eV": 1.67, "valence_top_at": "near k = (0, 0, 0.46)", "conduction_bottom_at": "Γ", "valence_spin_splitting_meV": 0, "conduction_spin_splitting_meV": 0, "conduction_spin_splitting_coefficient_α_eV_Å": "under 0.05"}, "structure": {"cell": {"a": 15.735, "b": 24.022, "c": 4.174}, "sites": [["Sr", "4a", 0.0562, 0.2302, 0], ["Sr", "4a", 0.1275, 0.0479, 0.0187], ["Sr", "4a", 0.1729, 0.6748, 0.5047], ["As", "4a", 0.0334, 0.3812, 0.4273], ["As", "4a", 0.0917, 0.8939, 0.9057], ["As", "4a", 0.1528, 0.5215, 0.9249], ["As", "4a", 0.2387, 0.3227, 0.4261], ["S", "4a", 0.0431, 0.1363, 0.4814], ["S", "4a", 0.0391, 0.7014, -0.0018], ["S", "4a", 0.0504, 0.5757, 0.5653], ["S", "4a", 0.0656, 0.9606, 0.5505], ["S", "4a", 0.1346, 0.3474, 0.0601], ["S", "4a", 0.1466, 0.8172, 0.5839], ["S", "4a", 0.2064, 0.2316, 0.4857], ["S", "4a", 0.2166, 0.4738, 0.5551], ["S", "4a", 0.2461, 0.5942, 0.0016]], "relaxed_in": "r²SCAN", "starting_structure": "a guess, made by putting other elements into another crystal's structure, and relaxing or resizing it with learned potentials"}, "ground_state": {"method": "r²SCAN", "program": "dft", "energy_above_hull_meV_per_atom": 5, "magnetic_order": "none"}, "notes_on_the_results": {"notes": ["Without the coupling, neither edge is a threefold level that lies clear of the other bands, so no split-off energy is given.", "Spins at the valence edge: the band's two branches lie within 1 meV of each other. The edge lies 0.063 Å⁻¹ from the zone-boundary point k = (0, 0, 0.5), where time reversal makes them meet, and 3.4 meV higher than the band there. That is more than the splitting, so the edge has been moved by something else, and no linear coefficient describes it.", "Spins at the conduction edge: the band's two branches lie within 1 meV of each other. Near Γ they have no splitting that is linear in k, or one with a coefficient under 0.05 eV Å. The fit gives about 0.014, which is too small to be resolved here."]}, "run_times": {"this_property": ["r²SCAN+SOC single point with band energies (64 atoms, 8 k-points, with a search for the band edges over many further k-points): 70 min on 16 vCPUs (Intel Xeon)."]}}